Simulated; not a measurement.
{"fragment": "SiCl2OH", "formula": "SiHOCl2", "face": "tetragonal MoSi₂(110)", "about": "Part of a network of reactions for the thermal atomic layer deposition of MoSi2 on itself. The slab was cut from the crystal at rev-vdW-DF2's lattice (a = 3.215, c = 7.867 Å), and is 6.8 Å thick, with its lowest 50% of atoms held and Mo and Si outermost. In rev-vdW-DF2 its surface energy is 8% above that of the lowest face that was tried, (112), at chemical potentials midway between those of the film's equilibria with its two neighbouring solids. In rev-vdW-DF2's tests of this slab with Cl, CO and an adatom, a finer k-mesh than the energies' moved an energy of adsorption by up to 0.005 eV (0.2%), a wider cell (where the site was the same) by 0.007 eV (0.3%), and more held layers by 0.04 eV (2.1%), where the percentages are of those energies' mean size. The film is taken to be this form of the crystal, though it may grow in another, or be amorphous.", "method": "Plane-wave PAW DFT. rev-vdW-DF2 made the structures and vibrations, from starts that learned potentials proposed, and r²SCAN+rVV10, optB88-vdW and RPBE are single points on those structures. optB88-vdW is close kin to rev-vdW-DF2, so their agreement shows little, and RPBE has no dispersion, so it binds large fragments too weakly. A star marks what is adsorbed. Each fragment is alone in its cell on a clean face, where a film that grows is crowded and rough. Energies are electronic, with no zero-point energy unless they say so. The slab is Mo28Si56, with its lowest 42 atoms held, in a cell of 1.25 nm² by 25 Å, with a dipole correction. Its k-mesh is 2×2 shifted for structures and 3×3 for energies, which are extrapolated from a Gaussian smearing of 0.2 eV. Each energy had a search for lower electronic states. rev-vdW-DF2's also tested for a magnet, and the other methods have spin only where it found one. Free molecules and solids were relaxed in rev-vdW-DF2 too, in cells and meshes of their own, and each method has one cutoff for them and the slab. Atoms count as bonded within 1.22 times the sum of their covalent radii plus 0.1 Å, and hollows of different stacking aren't told apart. Wavenumbers are with the slab held still, so by the reduced mass the stretch of a bond to one of its atoms is too low, by up to about half where that atom is much the lighter.", "search": "The learned potential PET-MAD relaxed 112 starts, which were made by docking it at random sites. It then tried 64 changes to the lowest. Another learned potential relaxed 144 more starts. DFT relaxed 5 of the proposed structures.", "known_errors": ["Against 9 binding energies of H, O and small molecules on Ru, Rh and Ir, derived from measurements, the mean absolute error was 0.33 eV (29% of the mean size) in rev-vdW-DF2, 0.49 (43%) in r²SCAN+rVV10, 0.33 (29%) in optB88-vdW and 0.29 (25%) in RPBE. In rev-vdW-DF2, all of them were too strong. RPBE's error is mostly that of NH₃ and two alkanes, which it binds too weakly or not at all. In rev-vdW-DF2, 7 differences between them of over 0.2 eV (0.61 on average) were 25% off, and 100% had the right sign. So rev-vdW-DF2 missed our pass mark (0.2 eV and 25%, with differences under 50% off and 85% right in sign). Trends between faces are barely tested. No measured case had a halogen, a precursor or a large ligand, or was on Mo or a compound.", "A random 75 early fragments were searched again, about three times as hard and from another seed. In rev-vdW-DF2 that found a state over 0.1 eV lower (3% of a mean formation energy) in 6 of them, by at most 0.8 eV. The larger ones among them had had about 50 to 65 starts on PET-MAD, where later ones have 112."], "first_starts_that_became_something_else_on_PET-MAD": {"SiClOH* + Cl*": 4, "SiOH* + 2 Cl*": 1}, "formation_energy_eV": {"reaction": "H2O(g) + SiH4(g) + 2 HCl(g) → SiCl2OH* + 3.5 H2(g)", "rev-vdW-DF2": -3.99, "r²SCAN+rVV10": -3.97, "optB88-vdW": -4.04, "RPBE": -2.54, "range": "1.50 eV, 41% of their mean size (0.07 eV without RPBE)", "signs": "agree"}, "in_rev-vdW-DF2": {"bonded": "Si to 1 Mo and 1 Si; Cl to 1 Mo (×2)", "bonds_to_the_slab_Å": {"Si3–Mo(s)": [2.5], "Si3–Si(s)": [2.74], "Cl4–Mo(s)": [2.71], "Cl5–Mo(s)": [2.64]}, "own_bonds_Å": {"O1–H2": 0.97, "O1–Si3": 1.64, "Si3–Cl4": 2.38, "Si3–Cl5": 2.39}, "bader_charge_e": -0.63, "bader_charges_e": {"O1": -1.37, "H2": 0.58, "Si3": 1.48, "Cl4": -0.66, "Cl5": -0.65}, "work_function_eV": {"clean": 4.45, "with_it": 4.54}, "d_band_centre_of_the_bonded_atoms_when_clean_eV": -0.11, "largest_move_of_a_slab_atom_Å": 0.26, "wavenumbers_cm-1": "69 80 89 141 141 165 176 185 215 226 292 299 759 880 3696", "poses_and_their_eV_above_it_on_the_structures_mesh": [["Si to 1 Mo and 1 Si; Cl to 1 Mo (×2)", 0.0], ["Si to 1 Mo and 1 Si; Cl to 1 Mo (×2)", 0.06], ["O to 1 Mo; Si to 1 Mo and 1 Si; Cl to 1 Mo", 0.29]], "structure_Å": "O1 0.00 0.00 3.70; H2 -0.22 0.59 4.44; Si3 -0.20 0.52 2.16; Cl4 -2.30 1.60 2.43; Cl5 0.84 2.66 2.41; Si(s) -0.70 1.74 -0.24; Mo(s) 0.15 -0.66 -0.02; Mo(s) -3.20 2.14 -0.06; Mo(s) 1.04 3.61 -0.05"}, "doubts": ["Some of these results are doubtful; see the notes after them."], "notes_on_the_results": {"doubts": ["In DFT 2 of its 5 starts didn't stay whole, and the lowest of those became SiClOH* + Cl*, so this minimum may be a high and short-lived one, whose energy is no guide to how strongly the face binds it."]}, "run_times": ["a search for a fragment's poses with the learned potential PET-MAD (89 atoms): 633 s on 16 vCPUs (AMD EPYC).", "relaxations with a learned potential, and not DFT (89 atoms): 23 s on one shared H100.", "rev-vdW-DF2 relaxation of a slab, 6 runs (84 to 89 atoms): 23 to 401 s each on 16 vCPUs (AMD EPYC, Intel Xeon).", "rev-vdW-DF2 single point on a slab, with a search for lower electronic states, 3 runs (84 to 89 atoms): 23 to 556 s each on 16 vCPUs (AMD EPYC, Intel Xeon).", "r²SCAN+rVV10 single point on a slab, with a search for lower electronic states, 2 runs (84 to 89 atoms): 89 to 193 s each on 16 vCPUs (AMD EPYC).", "optB88-vdW single point on a slab, with a search for lower electronic states, 2 runs (84 to 89 atoms): 34 to 60 s each on 16 vCPUs (AMD EPYC).", "RPBE single point on a slab, with a search for lower electronic states, 2 runs (84 to 89 atoms): 37 to 45 s each on 16 vCPUs (AMD EPYC).", "rev-vdW-DF2 force constants of an adsorbate by finite differences in the DFT code (89 atoms): 554 s on 16 vCPUs (Intel Xeon)."]}